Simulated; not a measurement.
{"material": "amorphous Si₂₀In₁₃Te₆₇", "nominal_atomic_percent": {"In": 13.0, "Si": 20.0, "Te": 67.0}, "how_its_cells_were_made": "A learned potential (a NEP) cooled 6 melts of about 100 atoms (starting temperature 1200 K) at 0.7 K/ps, under 0.3 GPa, and another, PET-MAD, annealed them. VASP, in r²SCAN+rVV10 without spin, then relaxed each glass's atoms and volume at 0 K. The melts were cooled under a load, which was chosen to bring six trial glasses near their measured densities. So fast a quench leaves more disorder than a real glass has, and the composition may really crystallise or unmix.", "cells": 6, "density": {"method": "The volume that VASP's r²SCAN+rVV10 gave after the learned potential's quench.", "known_error": "It was about 4% under the measured density in 32 chalcogenide glasses and films.", "g_per_cm3": 4.92}, "thermal_conductivity": {"method": "Calculated by the harmonic theory of Allen and Feldman, in r²SCAN+rVV10 without spin, by our plane-wave PAW DFT code. That relaxed each cell's atoms again at its volume, to 0.003 eV/Å, and found its force constants by perturbation theory, at 300 eV and Γ. They were interpolated to 4×4×4 wavevectors, with the long-ranged forces of the Born charges. Those forces are left out in cells 3, 5 and 6, where the filled and empty levels at that k-point, which may be a defect's, lie within 0.5 eV, and the levels there are smeared by 0.05 eV. A mode's diffusivity sums its couplings to the others by the heat flux, and we gave that sum's delta function a Gaussian's standard deviation of 0.31 to 0.33 meV, which is four spacings of the lower half of the modes. The modes have Bose–Einstein statistics, and the structure is frozen at every temperature. Anharmonicity, the long free paths of sound waves, any electrons' heat and a film's interfaces are left out.", "known_error": "It usually reads low, and it failed its check on changes. For about 35 chalcogenide glasses and films at room temperature, it gave a median of about 0.75 of the measured value, and 0.6 to 1.15 for eight in ten. Most bulk selenides read about 0.7, as did Ge₂Sb₂Te₅, the best-measured film, while one laboratory's films and two Te-rich glasses mostly read high. It followed the changes among bulk Ge–Ga–Se glasses, but among like tellurides it did worse than assuming none. Other temperatures are unchecked, and many such glasses soften or crystallise below 600 K.", "numerical_tests": "In tests on about ten chalcogenide cells, another k-point moved the value at 300 K by up to 4%, and the recommended 500 eV by about 1% at most. Leaving out the Born charges' forces lowered it by 2 to 6%. VASP's force constants, with our own sum, gave 7% more in one cell. Twice the atoms moved GeSe₂'s by −1 ± 3%.", "at_300_k_w_per_m_k": 0.113, "its_standard_error_over_the_cells": 0.002, "by_cell_at_300_k_w_per_m_k": {"1": 0.112, "2": 0.119, "3": 0.11, "4": 0.106, "5": 0.117, "6": 0.115}, "thermal_diffusivity_at_300_k_mm2_per_s": 0.103, "by_temperature_w_per_m_k": {"100 K": 0.106, "150 K": 0.11, "200 K": 0.112, "250 K": 0.113, "300 K": 0.113, "400 K": 0.114, "500 K": 0.114, "600 K": 0.114}}, "minimum_thermal_conductivity": {"method": "Cahill and Pohl's formula, for comparison, with the speeds of sound from Voigt's averages of VASP's r²SCAN+rVV10 elastic constants. For those a learned potential proposed how the ions follow a strain.", "known_error": "It reads high. For about 35 chalcogenides, the value at 300 K was a median 1.3 times the measured one, and 1.1 to 2.1 for eight in ten. Such cells' Young's moduli average about 14% under the measured ones, so the speeds are probably a little low.", "longitudinal_and_transverse_speeds_km_per_s": [2.25, 1.23], "at_300_k_w_per_m_k": 0.24, "at_high_temperature_w_per_m_k": 0.24}, "thermodynamics": {"method": "Our harmonic sums over the same r²SCAN+rVV10 modes of our DFT code, at constant volume.", "known_error": "They weren't checked against measurements. They leave out anharmonicity, expansion, the glass transition and the configurational entropy.", "heat_capacity_j_per_g_k": {"100 K": 0.171, "150 K": 0.196, "200 K": 0.21, "250 K": 0.217, "300 K": 0.222, "400 K": 0.228, "500 K": 0.23, "600 K": 0.232}, "vibrational_entropy_at_300_k_j_per_k_and_mole_of_atoms": 44.5, "zero_point_energy_mev_per_atom": 25.7}, "vibrations": {"method": "Our sums over the same harmonic r²SCAN+rVV10 modes and Allen–Feldman diffusivities of our DFT code, with the cells pooled. A participation ratio is 1 where all atoms share a mode's energy equally.", "known_error": "They weren't checked against measurements. In four cells of various glasses, VASP's wavenumbers agreed within about 5 cm⁻¹ (root mean square). So small a cell describes the lowest band poorly, and overstates a localised mode's participation ratio.", "columns": ["per cent of the modes", "their mean diffusivity in mm²/s", "per cent of the conductivity at 300 K", "their mean participation ratio at Γ", "per cent of the infrared intensity at Γ, by the Born charges of cells 1, 2 and 4"], "by_wavenumber_per_cm": {"0 to 50": [22.3, 0.257, 58.5, 0.4, 3.3], "50 to 100": [29.5, 0.11, 33.0, 0.36, 8.7], "100 to 150": [17.8, 0.03, 5.3, 0.18, 14.2], "150 to 200": [10.4, 0.01, 1.0, 0.06, 12.5], "200 to 250": [1.3, 0.001, 0.0, 0.04, 1.5], "250 to 300": [1.6, 0.005, 0.1, 0.03, 6.3], "300 to 350": [7.6, 0.018, 1.2, 0.05, 32.7], "350 to 400": [7.6, 0.017, 1.0, 0.06, 19.2], "400 to 450": [0.7, 0.0, 0.0, 0.03, 1.1], "450 to 500": [1.1, 0.0, 0.0, 0.02, 0.5], "500 to 550": [0.1, 0.0, 0.0, 0.03, 0.0]}}, "dielectric_response": {"method": "Perturbation theory in r²SCAN+rVV10 by our DFT code, on one shifted k-point, with the ions' part from the harmonic modes at Γ. One soft mode can dominate that part in a cell, so these are medians over cells 1, 2 and 4.", "known_error": "These weren't checked against measurements, and defect levels in a quenched cell's gap can inflate them. In 99 chalcogenide cells the electronic constant was a median 6% above that of a method in VASP, and the static one 9%. In cells 1, 2 and 4, the program warned that the k-points may be too few for this response.", "electronic_dielectric_constant": 9.95, "static_dielectric_constant": 15.3, "mean_born_charges_e": {"In": 2.6, "Si": 1.74, "Te": -1.05}}, "run_times": ["r²SCAN+rVV10 relaxation, perturbation theory with a field and Allen–Feldman sums in our DFT code, 3 runs (98 to 102 atoms): 2,529 to 3,477 s each on 16 vCPUs (AMD EPYC).", "r²SCAN+rVV10 relaxation, perturbation theory and Allen–Feldman sums in our DFT code, 3 runs (98 to 102 atoms): 911 to 2,957 s each on 16 vCPUs (AMD EPYC)."]}